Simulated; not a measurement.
{"formula": "Sb3AsS6", "space_group": "P2_1/m", "property": "lattice thermal conductivity", "of": {"temperature_K": 300}, "method": {"name": "the phonons' Boltzmann equation with three-phonon, four-phonon and isotope scattering, and wave-like tunnelling between branches, on forces from r²SCAN+rVV10", "program": "The DFT code, phono3py 4.13 and FourPhonon 1.3, with our own scripts for the force constants", "known_error": "In our tests near 300 K, some in PBEsol, crystals that were too anharmonic for this method or had imaginary modes came out at 0.3 to 4 times the measured value."}, "notes": ["Sb and As are ordered here on sites with like surroundings, over which a real sample may mix them at random. The conductivity is the ordered model's. Scattering by disorder is left out, so the disordered alloy's may be several times lower, above all where it mixes unlike masses.", "An element's sites are numbered in the order in which the structure lists them.", "Wavevectors q are in the reciprocal axes of the conventional cell.", "The values leave out spin–orbit coupling."], "caution": "Some of these results are doubtful; see the notes after them.", "values": {"conductivity_W_per_m_K": null}, "structure": {"cell": {"a": 11.355, "b": 3.761, "c": 11.848, "beta": 102.1}, "sites": [["Sb", "2e", 0.0616, 0.25, 0.1459], ["Sb", "2e", 0.4484, 0.25, 0.6696], ["Sb", "2e", 0.8478, 0.25, 0.4209], ["As", "2e", 0.6818, 0.25, 0.9557], ["S", "2e", 0.1076, 0.25, 0.4256], ["S", "2e", 0.114, 0.25, 0.9549], ["S", "2e", 0.2736, 0.25, 0.7514], ["S", "2e", 0.4476, 0.25, 0.111], ["S", "2e", 0.6315, 0.25, 0.4755], ["S", "2e", 0.7678, 0.25, 0.7962]], "relaxed_in": "r²SCAN+rVV10", "starting_structure": "a calculated one from the Alexandria database"}, "ground_state": {"method": "r²SCAN+rVV10", "program": "dft", "energy_above_hull_meV_per_atom": 73, "magnetic_order": "none"}, "notes_on_the_results": {"notes": ["The conductivity isn't settled, since at 300 K the calculated widths of its phonons are on average 9.1% of their frequencies, and we trust this perturbation theory only up to 8%. The fitted force constants give no imaginary phonon.", "Much of the heat would pass by tunnelling between modes, which this method overestimates in a crystal of weakly bound layers, chains or molecules. The solution itself came to 1.08 W/(m K), as a mean over directions. That and the figures below may be far off, and count as no values. In our tests, crystals that were too anharmonic mostly came out at 0.4 to 0.9 times their measured conductivities, but CuI at 4 times. The force constants were fitted to the forces in 70 randomly displaced supercells, with Born charges found by perturbation theory with r²SCAN.", "By direction, the solution came to 0.75 W/(m K) along a, 1.95 along b and 0.46 along c, and its principal values are 0.44, 0.84 and 1.95. The lowest lies 15° from c. The lowest isn't settled, since much of it is tunnelling between modes, which this method overestimates across weakly bound layers or chains. The middle principal value, 0.84, may be too high, since 39% of it is tunnelling between modes, which this method overestimates across weakly bound chains or molecules.", "The heat capacity is 1.56 MJ/(m³ K). In displacements as large as classical thermal motion's, the cubic forces are 18% of the harmonic ones. The strongest bonds set that figure, which says little of a loosely held atom. Over all the modes, most of which carry little heat, the phonons' widths are on average 9.1% of their frequencies. Four-phonon collisions make 9% of the scattering of those that carry the heat.", "Half of the heat is carried by phonons below 32 cm⁻¹, and nine tenths below 111, in a spectrum that reaches 361. Half is carried by free paths of over 7.4 nm, in modes that hold 1.4% of the heat capacity. Half is carried by phonons that are faster than 1.8 km/s, and half by those that live longer than 4.7 ps. These medians follow whichever modes still carry the heat, so more scattering can raise them.", "By frequency, in steps of 20 cm⁻¹ from zero, the shares of the heat are 31, 29, 14, 8, 5, 4, 2, 2 and 1%, with 4% above 180. By branch, counted from the lowest at each wavevector, the first 6 carry 18, 16, 11, 12, 6 and 3%, and the other 54 together 34%.", "These are the 8 modes with the largest shares of the heat on this mesh of 325 wavevectors, each with its number of equivalent wavevectors, its frequency, speed and lifetime, and their joint share: branch 2 at q = (0, 0, 1/5), ×2, 9 cm⁻¹, 2.7 km/s, 32 ps, 2.8%; branch 4 at q = (0, 1/13, 0), ×2, 29 cm⁻¹, 4.1 km/s, 11 ps, 2.7%; branch 4 at q = (0, 1/13, 1/5), ×4, 30 cm⁻¹, 3.6 km/s, 7.5 ps, 2.3%; branch 1 at q = (0, 0, 1/5), ×2, 6 cm⁻¹, 1.9 km/s, 53 ps, 2.3%; branch 1 at q = (1/5, 0, 0), ×2, 5 cm⁻¹, 2.5 km/s, 27 ps, 2.2%; branch 3 at q = (0, 0, 1/5), ×2, 16 cm⁻¹, 2.7 km/s, 23 ps, 2.0%; branch 2 at q = (1/5, 0, −1/5), ×2, 10 cm⁻¹, 2.0 km/s, 37 ps, 1.9%; branch 4 at q = (1/5, 1/13, −1/5), ×4, 32 cm⁻¹, 3.4 km/s, 7.1 ps, 1.8%. The modes nearest Γ also stand for the longer waves that the mesh misses, so their shares, and those of the lowest frequencies, depend on the mesh.", "It would be 8% higher without four-phonon scattering, the same with one isotope of each element, and 2% lower by relaxation times, which treat every collision as resisting the flow. Tunnelling between modes gives 32% of it, or 0.35 W/(m K), which is left out of the shares of the heat above. Our own correction for the longest sound waves, which phono3py's mesh samples poorly, gives 9% of the conductivity. In grains of 100 nm, whose walls scatter every phonon, it is 0.96 W/(m K), or 89% as much. That includes 0.34 W/(m K) of tunnelling, which was calculated again with the walls' scattering added to the modes' widths. Of the heat in those grains, tunnelling aside, half is carried below 37 cm⁻¹ and nine tenths below 129, and the lowest three branches carry 39%. Tunnelling isn't calculated again for the mean values without four-phonon scattering and with one isotope of each element, but is held at 0.35 W/(m K).", "By the fitted force constants, the lowest optical mode at Γ is 23 cm⁻¹, moving the atoms mostly along b, with 68% of its kinetic energy on Sb (32% on Sb1 and 20% on Sb3) and 23% on S; and the lowest mode of the waves that double the cell, at q = (0, 0, 1/2), is 13 cm⁻¹, moving the atoms mostly along b, with 47% of its kinetic energy on Sb (39% on Sb1), 33% on S and 20% on As. Under 40 cm⁻¹ the fit can be off by tens of cm⁻¹, and can hide a weak instability. A mode can be low because its atoms are heavy, so these shares needn't show which atom is held most loosely.", "At 300 K its phonons are strongly damped. Heat then also shifts their frequencies, which is left out, and can change the value by a third or more.", "Its harmonic spectrum, by frozen waves, leaves it unsettled whether any mode is imaginary.", "The remaining notes are on the crystal's structure and ground state.", "The crystal's relaxation moved far from the starting structure.", "Started from a learned potential's guess instead, DFT relaxes the crystal into another form, with space group P2_1/m and 25.17 Å³ per atom, which is 9 meV per atom lower.", "Another structure of this formula, one from the Materials Project in space group Pmc2_1, lies 52 meV per atom below the crystal.", "In r²SCAN+rVV10, a gap as narrow as this crystal's is often half the real one, or less."]}, "run_times": {"this_property": ["Drawing of randomly displaced supercells: 2 s on 4 vCPUs (AMD EPYC).", "r²SCAN+rVV10 single point, 74 runs: from 11 s (60 atoms, 2×2×2 k-mesh) to 46 s (100 atoms, 2×2×2 k-mesh) on 16 vCPUs (AMD EPYC), summing to 30 min.", "r²SCAN DFPT permittivity and Born charges with their ground state (20 atoms, 90 k-points, further k-points of its own for the field's response): 4.0 min on 16 vCPUs (AMD EPYC).", "phono3py and FourPhonon, phonon Boltzmann transport with three-phonon scattering and randomly sampled four-phonon processes, after a fit of force constants to given forces (20 atoms, 325 three-phonon q-points): 8.2 min on 16 vCPUs (AMD EPYC).", "Together these used 11 vCPU-hours."]}}